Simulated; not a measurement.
{"formula": "Sc2Ti2O5Se2", "space_group": "I4/mmm", "property": "electronic permittivity and Born charges", "method": {"name": "HSE06 perturbation theory, with the ions held, on the structure from r²SCAN", "program": "dft", "known_error": "In our tests of HSE06 on 19 crystals without moments, the electronic permittivity was typically 2% from the measured one, and at worst 35% too low."}, "notes": ["The indices and the reflectance, at normal incidence, hold well below the gap and above the vibrations, and the polarisability is by Clausius and Mossotti's relation. A single permittivity is a mean over directions, and the single index and the reflectance follow from the mean electronic permittivity. The principal indices are listed lowest first, and the birefringence is their spread.", "Tensors have x along a and y in the plane of a and b, and a Born tensor is that of the atom at its site's listed position, with a row for each direction of the field. An element's sites are numbered in the structure's order.", "The structure's stability wasn't tested in HSE06."], "caution": "Some of these results are doubtful; see the notes after them.", "structure": {"cell": {"a": 3.654, "c": 25.48}, "sites": [["Sc", "4e", 0, 0, 0.3531], ["Ti", "4e", 0, 0, 0.0709], ["O", "2a", 0, 0, 0], ["O", "8g", 0, 0.5, 0.0921], ["Se", "4e", 0, 0, 0.1924]], "relaxed_in": "r²SCAN", "starting_structure": "a calculated one from the Alexandria database"}, "values": {"electronic_permittivity": 6.5, "refractive_index": 2.55, "principal_refractive_indices": [2.447, 2.601, 2.601], "birefringence": 0.153, "reflectance_below_the_gap": 0.191, "electronic_polarisability_Å3_per_formula_unit": 26.3, "electronic_permittivity_tensor": [[6.76, 0, 0], [0, 6.76, 0], [0, 0, 5.99]], "born_charges_e": [{"site": "Sc", "mean": 3.69, "tensor": [[4.33, 0, 0], [0, 4.33, 0], [0, 0, 2.42]]}, {"site": "Ti", "mean": 6.37, "tensor": [[6.02, 0, 0], [0, 6.02, 0], [0, 0, 7.08]]}, {"site": "O1", "mean": -3.31, "tensor": [[-0.89, 0, 0], [0, -0.89, 0], [0, 0, -8.16]]}, {"site": "O2", "mean": -3.05, "tensor": [[-2.02, 0, 0], [0, -5.11, 0], [0, 0, -2.01]]}, {"site": "Se", "mean": -2.32, "tensor": [[-2.77, 0, 0], [0, -2.77, 0], [0, 0, -1.41]]}]}, "ground_state": {"method": "r²SCAN", "program": "dft", "energy_above_hull_meV_per_atom": 72, "magnetic_order": "none"}, "notes_on_the_results": {"notes": ["Those differ slightly, which adds to the error of any difference between the runs, and can by itself fail a check.", "The field's first k-mesh was too coarse, so HSE06's response is from a finer one.", "Where the gap without exact exchange is narrow or closed, as it is here, HSE06's electronic permittivity can be far off.", "The remaining notes are on the crystal's structure and ground state.", "At its size, the gap in r²SCAN is typically 20 to 40% too narrow, by our tests, and can be under half the real one."]}, "run_times": {"this_property": ["HSE06 single point (11 atoms, 49 k-points): 15 s on 16 vCPUs (Intel Xeon).", "HSE06 DFPT permittivity and Born charges with their ground state (11 atoms, 49 k-points): 18 min on 16 vCPUs (Intel Xeon).", "HSE06 DFPT permittivity and Born charges with their ground state (11 atoms, 200 k-points, further k-points of its own for the field's response): 2.5 min on 32 vCPUs (Intel Xeon).", "Together these used 6.1 vCPU-hours."]}}